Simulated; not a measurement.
{"material": "amorphous Si₆₆Ca₃₄ oxynitride with 52% N", "family": "silicate glasses and oxynitrides", "design": {"base": "Si", "second": "Ca", "second_percent": 34, "third": null, "third_percent": 0, "fourth": null, "fourth_percent": 0, "nitrogen": 52}, "nominal_atomic_percent": {"Ca": 14.67, "N": 29.56, "O": 27.29, "Si": 28.48}, "method": "The learned potential PET-MAD-S 1.6 cooled 6 melts of about 102 atoms (starting temperature 3500 to 4200 K) at 77 to 92 K/ps, with its pressure corrected to DFT's, to 45% of their starting temperature, and then to 300 K in a few ps. r²SCAN+rVV10 then relaxed each glass's atoms and volume at 0 K. Springs kept the hot anions from pairing. So fast a quench leaves more disorder than a real glass has, and the composition may really crystallise or unmix. VASP then calculated the cells in r²SCAN+rVV10 at one k-point, without spin. A cell counts as relaxed if no force is over 0.15 eV/Å. A learned potential proposes how the ions follow a strain or a field, and directions in which it slides are pinned. That can leave one cell's modulus a fifth too high. The moduli are Voigt's averages, an upper bound. Neighbours are counted within 1.32 times the cation's usual distance to its three nearest anions, and their means are over the cations. The mean bond length averages each kind of bond's median. The formation energy is from the elements' crystals and molecules, whose runs had their own cutoff and k-meshes, with no correction. The electrons' responses are plain r²SCAN's. The spectrum is of independent electrons on a finer mesh, with the empty bands raised by HSE06's shift. Tauc's line is fitted where α is 30,000 to 200,000 per cm, and no gap is given where it ends well below the cells' lowest transitions. The index is at 633 nm, from ε∞ in a finite field, with that spectrum's dispersion.", "check_against_measurements": {"summary": "Against measurements on dense films and bulk glasses of oxides and oxynitrides, this method's mean error, and its root-mean-square error in a change, were: density 1% low and 5% (45 cases); Young's modulus 18% low and 21% (29 cases); index 1% high and 3% (34 cases); dielectric constant κ 3% low and 37% (76 cases); Tauc gap 13% low and 23% (31 cases, and 1 with no value). Over amorphous materials of all sorts, they were 1% high and 2% for 50 bond lengths, and 1% high and 13% for 53 coordination numbers. No formation energy or thermal conductivity was compared.", "properties": {"density": {"bar": "met", "least_change_taken_as_resolved": "12%"}, "Young's modulus": {"bar": "missed, with an error in a change of 21% (23% among films), against a bar of 11% and 64% for predicting no change", "least_change_taken_as_resolved": "26%"}, "refractive index": {"bar": "missed, with an error in a change of 4.1% among films, against a bar of 3.5% and 19% for predicting no change", "least_change_taken_as_resolved": "7%"}, "dielectric constant κ": {"bar": "missed, with an error in a change of 37% (45% among films), against a bar of 15% and 90% for predicting no change", "least_change_taken_as_resolved": "45%"}, "Tauc gap": {"bar": "missed, with an error in a change of 23%, against a bar of 9% and 39% for predicting no change", "least_change_taken_as_resolved": "26%"}, "mean bond length": {"bar": "missed, with an error in a change of 2.7% among films, against a bar of 2% and 22% for predicting no change", "least_change_taken_as_resolved": "4%"}, "mean coordination number": {"bar": "missed, with an error in a change of 13% (15% among films), against a bar of 10% and 69% for predicting no change", "least_change_taken_as_resolved": "17%"}}}, "density_g_per_cm3": {"mean": 2.872, "standard_error": 0.033, "cells": 6}, "youngs_modulus_gpa": {"mean": 115.902, "standard_error": 4.025, "cells": 6}, "refractive_index": {"mean": 1.837, "standard_error": 0.011, "cells": 4}, "static_dielectric_constant": {"mean": 9.967, "standard_error": 0.536, "cells": 4}, "tauc_gap_ev": {"mean": 4.86, "standard_error": 0.097, "cells": 4}, "mean_coordination": {"mean": 4.692, "standard_error": 0.041, "cells": 6}, "mean_bond_length_angstrom": {"mean": 2.028, "standard_error": 0.009, "cells": 6}, "formation_energy_ev_per_atom": {"mean": -2.134, "standard_error": 0.01, "cells": 6}, "reuss_lower_bound_on_youngs_modulus_gpa": 110.465, "neighbours": {"Ca": {"N": {"number": 2.663, "median_distance_angstrom": 2.531}, "O": {"number": 3.393, "median_distance_angstrom": 2.4}}, "N": {"Ca": {"number": 1.317, "median_distance_angstrom": 2.531}, "Si": {"number": 2.4, "median_distance_angstrom": 1.715}}, "O": {"Ca": {"number": 1.808, "median_distance_angstrom": 2.4}, "Si": {"number": 1.575, "median_distance_angstrom": 1.661}}, "Si": {"N": {"number": 2.483, "median_distance_angstrom": 1.715}, "O": {"number": 1.511, "median_distance_angstrom": 1.661}}}, "spectrum": {"note": "Near and below the gap it includes the defect states that so fast a quench leaves.", "photon_energy_ev": [3.9, 4.4, 4.9, 5.4, 5.9, 6.4, 6.9, 7.4, 7.9], "epsilon_2": [0.001, 0.017, 0.054, 0.185, 0.513, 1.057, 1.488, 2.16, 2.686]}, "notes_on_the_results": {"remarks": ["HSE06's highest filled and lowest empty levels at Γ, which may be a defect's, lie 4.04, 4.28, 3.88, 4.17 eV apart in the cells. It puts the six levels on each side of the gap 0.99 eV further apart, on average, than r²SCAN does.", "Tauc's line is fitted to the cells' mean r²SCAN spectrum of independent electrons, raised by that much, where α is 30,000 to 200,000 cm⁻¹. α first reaches 10,000 cm⁻¹ at 5.10 eV and 100,000 cm⁻¹ at 6.15 eV.", "The cells' own indices are 1.851, 1.807, 1.838, 1.853, and those cells' mean density is 2.864 g/cm³."]}, "run_times": ["melt and quench on the learned potential PET-MAD-S 1.6 (with VASP's single points, to correct its pressure), 6 runs (100 to 102 atoms): 3,971 to 7,494 s each on 4 vCPUs (AMD EPYC, Intel Xeon).", "r²SCAN+rVV10 relaxation in VASP, 6 runs (100 to 102 atoms): 260 to 2,015 s each on 16 vCPUs (AMD EPYC, Intel Xeon).", "r²SCAN response to a field in VASP, 4 runs (100 to 102 atoms): 1,650 to 2,197 s each on 16 vCPUs (AMD EPYC).", "r²SCAN+rVV10 force constants in VASP, 4 runs (100 to 102 atoms): 516 to 923 s each on 16 vCPUs (AMD EPYC, Intel Xeon).", "r²SCAN+rVV10 elastic constants in VASP, 6 runs (100 to 102 atoms): 835 to 1,345 s each on 16 vCPUs (AMD EPYC, Intel Xeon).", "HSE06 levels in VASP, 4 runs (100 to 102 atoms): 132 to 231 s each on 16 vCPUs (AMD EPYC, Intel Xeon).", "r²SCAN optical spectrum in VASP, 4 runs (100 to 102 atoms): 551 to 714 s each on 16 vCPUs (AMD EPYC, Intel Xeon).", "r²SCAN response to a field in VASP (again, by damped steps, as the Born charges had missed their sum rule) (102 atoms): 3,005 s on 16 vCPUs (AMD EPYC)."]}